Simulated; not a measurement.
{"material": "amorphous In₉₃Sn₇ oxide", "family": "amorphous oxide semiconductors", "design": {"base": "In", "second": "Sn", "second_percent": 7, "third": null, "third_percent": 0, "fourth": null, "fourth_percent": 0}, "nominal_atomic_percent": {"In": 36.69, "O": 60.55, "Sn": 2.76}, "method": "The learned potential PET-MAD-S 1.6 cooled 6 melts of about 99 atoms (starting temperature 3300 to 3500 K) at 74 to 230 K/ps, with its pressure corrected to DFT's, to 45% of their starting temperature, and then to 300 K in a few ps. r²SCAN+rVV10 then relaxed each glass's atoms and volume at 0 K. Springs kept the hot anions from pairing. So fast a quench leaves more disorder than a real glass has, and the composition may really crystallise or unmix. VASP then calculated the cells in r²SCAN+rVV10 at one k-point, without spin. A cell counts as relaxed if no force is over 0.15 eV/Å. A learned potential proposes how the ions follow a strain or a field, and directions in which it slides are pinned. That can leave one cell's modulus a fifth too high. The moduli are Voigt's averages, an upper bound. Neighbours are counted within 1.32 times the cation's usual distance to its three nearest anions, and their means are over the cations. The mean bond length averages each kind of bond's median. The formation energy is from the elements' crystals and molecules, whose runs had their own cutoff and k-meshes, with no correction. The electrons' responses are plain r²SCAN's. ε∞ is from our DFT code, by perturbation theory on a 3×3×3 mesh, with the cells as VASP had relaxed them. The ions' part of κ is VASP's, with Born charges from a finite field at one k-point. The spectrum is VASP's, of independent electrons on a 3×3×3 mesh, with the empty bands raised by HSE06's shift. Tauc's line is fitted where α is 30,000 to 200,000 per cm, and no gap is given where it ends well below the cells' lowest transitions. The index is at 633 nm, from our DFT code's ε∞, with that spectrum's dispersion.", "check_against_measurements": {"summary": "Against measurements on dense films and bulk glasses of oxides and oxynitrides, this method's mean error, and its root-mean-square error in a change, were: density 1% low and 5% (45 cases); Young's modulus 18% low and 21% (29 cases); index 1% high and 3% (34 cases); dielectric constant κ 3% low and 37% (76 cases); Tauc gap 13% low and 23% (31 cases, and 1 with no value). Over amorphous materials of all sorts, they were 1% high and 2% for 50 bond lengths, and 1% high and 13% for 53 coordination numbers. No formation energy or thermal conductivity was compared. Those cases had ε∞ from VASP's finite field at one k-point, so the index and κ with our DFT code's ε∞ haven't been compared with measurements.", "properties": {"density": {"bar": "met", "least_change_taken_as_resolved": "12%"}, "Young's modulus": {"bar": "missed, with an error in a change of 21% (23% among films), against a bar of 11% and 64% for predicting no change", "least_change_taken_as_resolved": "26%"}, "refractive index": {"bar": "missed, with an error in a change of 4.1% among films, against a bar of 3.5% and 19% for predicting no change", "least_change_taken_as_resolved": "7%"}, "dielectric constant κ": {"bar": "missed, with an error in a change of 37% (45% among films), against a bar of 15% and 90% for predicting no change", "least_change_taken_as_resolved": "57%"}, "mean bond length": {"bar": "missed, with an error in a change of 2.7% among films, against a bar of 2% and 22% for predicting no change", "least_change_taken_as_resolved": "4%"}, "mean coordination number": {"bar": "missed, with an error in a change of 13% (15% among films), against a bar of 10% and 69% for predicting no change", "least_change_taken_as_resolved": "17%"}}}, "density_g_per_cm3": {"mean": 6.913, "standard_error": 0.018, "cells": 6}, "youngs_modulus_gpa": {"mean": 115.833, "standard_error": 2.985, "cells": 6}, "refractive_index": {"mean": 2.219, "standard_error": 0.009, "cells": 4}, "static_dielectric_constant": {"mean": 16.168, "standard_error": 0.577, "cells": 4}, "mean_coordination": {"mean": 5.677, "standard_error": 0.016, "cells": 6}, "mean_bond_length_angstrom": {"mean": 2.161, "standard_error": 0.004, "cells": 6}, "formation_energy_ev_per_atom": {"mean": -1.783, "standard_error": 0.004, "cells": 6}, "reuss_lower_bound_on_youngs_modulus_gpa": 106.917, "neighbours": {"In": {"O": {"number": 5.665, "median_distance_angstrom": 2.168}}, "O": {"In": {"number": 3.421, "median_distance_angstrom": 2.168}, "Sn": {"number": 0.274, "median_distance_angstrom": 2.069}}, "Sn": {"O": {"number": 5.824, "median_distance_angstrom": 2.069}}}, "notes_on_the_results": {"remarks": ["2 of the 6 melts showed Bragg peaks at first, and ended amorphous only when cooled again, faster.", "HSE06's highest filled and lowest empty levels at Γ, which may be a defect's, lie 2.17, 2.09, 2.03, 2.11 eV apart in the cells. It puts the six levels on each side of the gap 1.06 eV further apart, on average, than r²SCAN does.", "No Tauc gap is given, since the fitted line ends below the cells' lowest transitions.", "The cells' own indices are 2.192, 2.230, 2.224, 2.229, and those cells' mean density is 6.926 g/cm³."]}, "run_times": ["r²SCAN response to a field in our DFT code, 4 runs (99 to 101 atoms): 30 to 35 s each on one H100."]}